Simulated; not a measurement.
{"formula": "Ca2Ag4In5", "space_group": "Immm", "property": "Bader charges", "method": {"name": "r²SCAN, with Bader's analysis of the density", "program": "our DFT code", "known_error": "In our tests on over 100 crystals, our DFT code's and VASP's mean charges of an element differed by 0.01 e in the median, and by about 0.3 e at most, in perchlorates, where our DFT code's match a calculation with all the electrons."}, "notes": ["Sites are numbered by element in the order of the structure's list, and are given only where an element's atoms differ by 0.05 e or more.", "A Bader charge is not an oxidation state: in a salt it's usually smaller, and in an alloy it also counts how the atoms share the space.", "Our own script averages the atoms' charges, and gives any maximum of the density on a bond between two like atoms of a non-metal or metalloid to those atoms.", "Electrons between the atoms, as in an electride, count as an atom's unless the density has a maximum there."], "structure": {"cell": {"a": 5.88, "b": 9.078, "c": 9.512}, "sites": [["Ca", "4i", 0, 0, 0.2129], ["Ag", "8l", 0, 0.3339, 0.2561], ["In", "2b", 0, 0.5, 0.5], ["In", "8n", 0.2505, 0.3187, 0]], "relaxed_in": "r²SCAN", "starting_structure": "a calculated one from the Alexandria database"}, "values": {"mean_charges_e": {"Ca": 1.39, "Ag": -0.56, "In": -0.11}, "charges_of_unlike_sites_e": {"In1": -0.33, "In2": -0.05}, "mean_basin_volumes_Å3": {"Ca": 15.3, "Ag": 23.4, "In": 26.0}}, "ground_state": {"method": "r²SCAN", "program": "our DFT code", "energy_above_hull_meV_per_atom": 67, "magnetic_order": "none"}, "run_times": {"this_property": ["Our DFT code, r²SCAN single point with Bader charges (11 atoms, 360 k-points): 33 s on 4 vCPUs (Intel Xeon)."]}}